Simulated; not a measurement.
{"formula": "Ni2Ga", "space_group": "P6_3/mmc", "property": "surface energy and work function", "of": {"face": "(0 0 0 1)", "termination": "half a plane of Ni, with NiGa at 1.24 Å beneath it as cut"}, "method": {"name": "r²SCAN on a slab", "program": "dft"}, "notes": ["The cut leaves half of one plane on each side, and a face that ends in a whole plane can have very different values.", "The cut breaks 36.1 Ni–Ga (2.48 to 2.62 Å) and 28.9 Ni–Ni (2.48 to 2.62 Å) bonds per nm², for the two new faces together.", "The slab is bare and stoichiometric. A learned potential (PET-OMat) chose its cut and starting positions, from which r²SCAN relaxed it, with its middle held.", "The remaining notes are on the crystal's structure and ground state.", "A real form can lie above another if it is made at high pressure or temperature. DFT can also misrank two forms, as r²SCAN puts rutile above anatase, and hcp Co above bcc."], "caution": "Some of these results are doubtful; see the notes after them.", "values": {"surface_energy_J_per_m2": null, "work_function_eV": null}, "structure": {"cell": {"a": 3.998, "c": 4.962}, "sites": [["Ni", "2a", 0, 0, 0], ["Ni", "2c", "1/3", "2/3", 0.25], ["Ga", "2d", "1/3", "2/3", 0.75]], "relaxed_in": "r²SCAN", "starting_structure": "a calculated one from the Materials Project", "slab": {"atoms": 36, "thickness_A": 14.9, "surface_cell": {"a": 4.0, "b": 6.93, "gamma": 90.0}}}, "ground_state": {"method": "r²SCAN", "program": "dft", "energy_above_hull_meV_per_atom": 32, "magnetic_order": "none"}, "notes_on_the_results": {"notes": ["More than 3.5 Å below the face, neighbouring atoms move 0.5 Å against each other as the slab relaxes, so it may no longer be a piece of this crystal. So its figures are unreliable, and none is given as a value.", "The remaining notes are on the crystal's structure and ground state.", "The crystal lies 32 meV per atom above another structure of this formula, one built by analogy with a form of Pt₂Ga, in space group Pmma."], "on_the_method": {"known_error": "None applies, since it gives no value."}}, "run_times": {"this_property": ["The learned potential PET-OMat, first guess at the structure, which DFT may not use (6 atoms): 10 s on 4 vCPUs (AMD EPYC).", "The learned potential PET-OMat, screening and relaxations of candidate slabs, 3 runs (at most 112 atoms): from 44 s (1 face) to 4.8 min (13 faces) on 16 vCPUs (AMD EPYC), summing to 6.7 min.", "r²SCAN relaxation in a fixed cell, 2 runs (cell with vacuum): 66 s (18 atoms, 100 k-points, 5 steps) and 2.6 min (36 atoms, 48 k-points, 4 steps) on 4 vCPUs (Intel Xeon 6975P-C).", "r²SCAN relaxation in a fixed cell (36 atoms, 60 k-points, cell with vacuum, 5 steps): 87 s on 16 vCPUs (AMD EPYC).", "r²SCAN single point, 2 runs: 21 s (12 atoms, 1,463 k-points) and 39 s (36 atoms, 88 k-points, cell with vacuum) on 16 vCPUs (AMD EPYC).", "r²SCAN single point, 5 runs: from 8 s (6 atoms, 14×14×14 k-mesh) to 2.2 min (36 atoms, 112 k-points, cell with vacuum) on 4 vCPUs, summing to 5.0 min.", "r²SCAN relaxation in a fixed cell, 2 runs (cell with vacuum, 4 steps): 20 s (24 atoms, 80 k-points) and 87 s (48 atoms, 40 k-points) on 16 vCPUs (Intel Xeon).", "r²SCAN single point, 2 runs (cell with vacuum): 26 s (24 atoms, 154 k-points) and 94 s (48 atoms, 77 k-points) on 16 vCPUs (Intel Xeon).", "r²SCAN single point (6 atoms, 2,926 k-points): 69 s on 4 vCPUs (Intel Xeon).", "Together these used 4.1 vCPU-hours.", "These runs were for 5 cuts of its faces together."]}}